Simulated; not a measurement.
{"formula": "TiO2", "space_group": "P4_2/mnm", "property": "a dopant's or impurity's charge states, levels and formation energy", "of": {"defect": "Nb on Ti's site"}, "series": ["Guests on Ti's site in TiO2 (P4_2/mnm)", "Nb on Ti's site in different crystals"], "results": {"r²SCAN": {"method": {"name": "r²SCAN supercell at one k-point, searched from several starting structures in PBEsol, corrected for its size, and set against HSE06's band edges, with the energies of the states that are stable or nearly so from a larger supercell of 192 atoms", "program": "VASP 6.6.1 for the supercells and the alignment of the band edges, and our DFT code for the host's permittivities, gap in HSE06 and competing phases, with our own scripts for the search, the relaxations and the size correction", "known_error": "As it's run here, against 33 measured levels of 4d and 5d metals on a site (21 in Si or Ge), this method was 0.18 eV off on average, or 14% of the gap (35% at worst), and mostly too high, where guessing mid-gap is 26% off. Any that it didn't find in the gap (5) count as at its edge. That passed our mark. As it's run here, 16 levels of single donors were 0.12 eV from measured ones on average, or 39% of their mean depth. It gave no value for 4 more, which may be the harder ones. The tests of the method as it's run here weren't blind: the calculation, and our rules for which values count, were refined after results on those cases had been seen, though nothing was fitted to them. With earlier builds and no larger supercell, a blind test missed our pass mark on 20 donors, whose depths were 0.15 eV from measured ones on average (75% of the mean depth). Formation energies were checked only for 8 interstitial 3d metals in Si, and were 0.43 eV (16%) from measured ones on average, and mostly too low.", "formation_energies": "They are VASP's, all raised by 0.09 eV, which is our DFT code's difference from it on single points at a charge of +1, each with its own elements. That is because VASP's PAW files here are lighter."}, "values": {"host_band_gap_in_HSE06_eV": 3.38, "stable_charges": [1, 0], "further_charges_may_be_stable": true, "transition_levels": [{"charges": "+1/0", "rests_on": "the carrier's orbital in the distorted cell without it, which avoids self-interaction", "above_valence_band_eV": 3.21, "below_conduction_band_eV": 0.17, "kind": "electron localised at the defect"}], "formation_energy_with_fermi_level_at_valence_band_top_eV": {"+1": -3.04, "0": 0.17}, "formation_energy_with_fermi_level_in_mid_gap_eV": -1.35, "growth_for_these_energies": {"favours_the_defect": "most", "chemical_potentials_from_elements_at_0_K_eV": {"Nb": -1.17, "Ti": -2.73}, "in_equilibrium_with": ["solid Ti₃NbO₈ from the Materials Project"]}, "unpaired_electrons": {"+1": 0, "0": 1}, "capture_of_a_carrier": {"charge_before": 0, "captures": "hole", "zero_phonon_line_eV": 3.21, "relaxation_energy_eV": 0.66, "mean_phonon_energy_meV": 80, "huang_rhys_factor": 8.2, "classical_barrier_to_nonradiative_capture_eV": 2.46, "emission_peak_if_radiative_eV": 2.55, "emission_width_at_300_K_eV": 0.57}}, "bader_charges": {"method": "Bader's partition of r²SCAN's density in our DFT code, on VASP's structures and spins, in units of e. They are usually much smaller than formal charges.", "by_the_cell's_charge": {"+1": {"guest": 2.92, "atom_that_it_replaces": 2.38, "nearest_neighbours": [{"element": "O", "count": 6, "mean_charge": -1.21, "in_the_perfect_crystal": -1.19}]}}}, "second_code": {"method": "Our DFT code repeated the stable states in r²SCAN as single points on VASP's structures and spins, with its own PAW files and its own energies of the elements. It then searched each for a lower electronic state, with the spin free and the atoms held. The structures, the band edges, any change in a larger supercell and any hydrogen-like estimate are taken from the first calculation, so those aren't checked. For a localised carrier only the closed shell at its structure was repeated, since its energy is taken from that.", "levels_above_valence_band": {"(+1/0)": {"VASP_eV": 3.21, "dft_eV": 3.22, "difference_as_percent_of_the_gap": 0.5}}, "formation_energy_from_the_elements_in_mid_gap": {"VASP_eV": 0.12, "dft_eV": 0.21, "difference_as_percent": 69.6}, "search_by_charge": {"+1": "It found no state more than 0.05 eV lower."}}}, "HSE06": {"method": {"name": "HSE06 supercell at one k-point, with the atoms relaxed from where r²SCAN left them after a search in PBEsol, and corrected for its size, with r²SCAN's changes of energy in a larger supercell of 192 atoms", "program": "Our DFT code, after the semilocal runs in VASP 6.6.1, with our own scripts for the search, the relaxations and the size correction", "known_error": "As it's run here, against 33 measured levels of 4d and 5d metals on a site (21 in Si or Ge), this method was 0.12 eV off on average, or 10% of the gap (32% at worst), and mostly too high, where guessing mid-gap is 26% off. Any that it didn't find in the gap (6) count as at its edge. That passed our mark. As it's run here, 19 levels of single donors were 0.10 eV from measured ones on average, or 32% of their mean depth. It gave no value for 1 more, which may be the harder ones. The tests of the method as it's run here weren't blind: the calculation, and our rules for which values count, were refined after results on those cases had been seen, though nothing was fitted to them. With an earlier build of VASP, no larger supercell and the atoms held, a blind test missed our pass mark on 20 donors, whose depths were 0.13 eV from measured ones on average (59% of the mean depth)."}, "values": {"host_band_gap_eV": 3.42, "stable_charges": [1, 0], "further_charges_may_be_stable": true, "transition_levels": [{"charges": "+1/0", "above_valence_band_eV": 3.14, "below_conduction_band_eV": 0.28}], "capture_of_a_carrier": {"charge_before": 0, "captures": "hole", "zero_phonon_line_eV": 3.14, "relaxation_energy_eV": 1.01, "mean_phonon_energy_meV": 80, "huang_rhys_factor": 12.7, "classical_barrier_to_nonradiative_capture_eV": 1.12, "emission_peak_if_radiative_eV": 2.13, "emission_width_at_300_K_eV": 0.7}}}, "DD-RSH-CAM": {"method": {"name": "DD-RSH-CAM supercell at one k-point, with the atoms relaxed from where r²SCAN left them after a search in PBEsol, and corrected for its size, with r²SCAN's changes of energy in a larger supercell of 192 atoms", "program": "Our DFT code, after the semilocal runs in VASP 6.6.1, with our own scripts for the search, the relaxations and the size correction", "known_error": "As it's run here, against 31 measured levels of 4d and 5d metals on a site (21 in Si or Ge), this method was 0.17 eV off on average, or 13% of the gap (32% at worst), and mostly too high, where guessing mid-gap is 25% off. Any that it didn't find in the gap (6) count as at its edge. That passed our mark. It gave no value for 2 more. As it's run here, 20 levels of single donors were 0.15 eV from measured ones on average, or 50% of their mean depth, and mostly too deep. The tests of the method as it's run here weren't blind: the calculation, and our rules for which values count, were refined after results on those cases had been seen, though nothing was fitted to them. With an earlier build of VASP, no larger supercell and the atoms held, a blind test missed our pass mark on 17 donors, whose depths were 0.19 eV from measured ones on average (79% of the mean depth)."}, "values": {"host_band_gap_eV": 4.12, "stable_charges": [1, 0], "further_charges_may_be_stable": true, "transition_levels": [{"charges": "+1/0", "above_valence_band_eV": 3.35, "below_conduction_band_eV": 0.76}]}}}, "formation_energy_from_the_elements_in_mid_gap": {"about": "The guest comes from its element at 0 K, and any atom that it replaces returns to its own, so no compound limits their chemical potentials. The Fermi level is in the middle of HSE06's gap, and each method has its own lowest charge there. The elements have r²SCAN's structures and magnetic orders in each method, but for weak moments and moves worth under 0.05 eV, and any change that r²SCAN found in a larger supercell is added in each. Unless it's noted otherwise, the r²SCAN and rev-vdW-DF2 values are VASP's, shifted by our DFT code's difference from it on single points in r²SCAN. The HSE06 value comes from the same code and supercells as its levels, with no dispersion forces. The rev-vdW-DF2 value comes from single points in VASP on r²SCAN's structures and spins, at each charge within 0.5 eV of the lowest in r²SCAN. HSE06's and rev-vdW-DF2's formation energies haven't been checked against measurements. HSE06's value rests on elemental Nb and Ti, and a hybrid is poorly suited to a metal with partly filled d bands.", "r²SCAN": {"program": "VASP, shifted towards our DFT code", "charge": 1, "energy_eV": 0.21}, "HSE06": {"program": "our DFT code", "charge": 1, "energy_eV": 0.12, "by_charge_with_fermi_level_at_valence_band_top_eV": {"+1": -1.59, "0": 1.55}}, "rev-vdW-DF2": {"program": "VASP, shifted towards our DFT code", "charge": 1, "energy_eV": 0.29}, "agreement": {"on_the_sign": "they agree", "spread_eV": 0.17, "spread_as_percent_of_the_mean_size": 82}}, "explaining_quantities": {"about": "These are for the first supercell, and the charges that came out stable, except those whose energy is only an estimate. Each functional relaxes from the last one's structure, and stops once it's predicted to gain under 8 meV more (16 in r²SCAN, after its first step), so distances may be a few hundredths of an Å off its own minimum, or still the last one's. One k-point can split bonds that should be equal, by as much as 6% for a soft centre in a narrow gap, and so a splitting of that size doesn't show a real distortion. A guest's move off its site may be false too. Orbitals are Kohn–Sham ones at the supercell's one k-point, which misses the band edges, and count from that functional's own valence-band top with no correction for the cell's charge, so they aren't transition levels. The nearest atoms needn't all be bonded.", "host_band_edges_on_r²SCAN's_structure_with_the_mean_potentials_aligned": {"r²SCAN": {"valence_band_top_eV": 0.0, "conduction_band_bottom_eV": 2.19}, "HSE06": {"valence_band_top_eV": -0.63, "conduction_band_bottom_eV": 2.75}}, "r²SCAN": {"moments_and_shares": "within VASP's atomic spheres", "nearest_atoms_of_the_replaced_atom_Å": {"O": [1.95, 1.95, 1.95, 1.95, 1.98, 1.98]}, "by_charge": {"+1": {"no_atom_moved_in_this_functional": true, "nearest_atoms_Å": {"O": [1.96, 1.96, 1.98, 1.98, 1.98, 2.0]}, "guest_off_its_site_Å": 0.02, "largest_move_of_a_host_atom_Å": 0.07, "the_cell's_moment_μB": 0, "highest_filled_orbital": {"eV": -0.14, "percent_on_the_guest": 0}, "lowest_empty_orbital": {"eV": 2.41, "percent_on_the_guest": 2}}, "0": {"nearest_atoms_Å": {"O": [1.92, 1.93, 1.99, 1.99, 2.01, 2.02]}, "guest_off_its_site_Å": 0.06, "largest_move_of_a_host_atom_Å": 0.07, "percent_of_the_trapped_carrier_on_the_guest": 4}}}, "HSE06": {"moments_and_shares": "Hirshfeld's and Voronoi's, in our DFT code", "nearest_atoms_of_the_replaced_atom_Å": {"O": [1.94, 1.94, 1.94, 1.94, 1.99, 1.99]}, "by_charge": {"+1": {"nearest_atoms_Å": {"O": [1.95, 1.95, 1.96, 1.97, 1.99, 2.0]}, "guest_off_its_site_Å": 0.01, "largest_move_of_a_host_atom_Å": 0.06, "the_cell's_moment_μB": 0, "highest_filled_orbital": {"eV": -0.13, "percent_on_the_guest": 0}, "lowest_empty_orbital": {"eV": 3.63, "percent_on_the_guest": 2}}, "0": {"nearest_atoms_Å": {"O": [1.91, 1.92, 2.0, 2.0, 2.01, 2.02]}, "guest_off_its_site_Å": 0.05, "largest_move_of_a_host_atom_Å": 0.11, "the_cell's_moment_μB": 1, "moment_on_the_guest_μB": 0.05, "highest_filled_orbital": {"eV": 2.16, "percent_on_the_guest": 3}, "lowest_empty_orbital": {"eV": 3.6, "percent_on_the_guest": 2}}}}, "DD-RSH-CAM": {"moments_and_shares": "Hirshfeld's and Voronoi's, in our DFT code", "nearest_atoms_of_the_replaced_atom_Å": {"O": [1.94, 1.94, 1.94, 1.94, 1.99, 1.99]}, "by_charge": {"+1": {"nearest_atoms_Å": {"O": [1.95, 1.95, 1.96, 1.96, 1.99, 2.0]}, "guest_off_its_site_Å": 0.01, "largest_move_of_a_host_atom_Å": 0.07, "the_cell's_moment_μB": 0, "highest_filled_orbital": {"eV": -0.14, "percent_on_the_guest": 0}, "lowest_empty_orbital": {"eV": 4.3, "percent_on_the_guest": 3}}, "0": {"nearest_atoms_Å": {"O": [1.9, 1.91, 2.0, 2.0, 2.01, 2.01]}, "guest_off_its_site_Å": 0.04, "largest_move_of_a_host_atom_Å": 0.11, "the_cell's_moment_μB": 1, "moment_on_the_guest_μB": 0.03, "highest_filled_orbital": {"eV": 1.92, "percent_on_the_guest": 2}, "lowest_empty_orbital": {"eV": 4.28, "percent_on_the_guest": 4}}}}}, "structure": {"host": {"relaxed_in": "r²SCAN", "relaxed_by": "our DFT code", "cell": {"a": 4.596, "c": 2.953}, "sites": [["Ti", "2a", 0, 0, 0], ["O", "4f", 0.3046, 0.3046, 0]], "starting_structure": "a measured one from the Crystallography Open Database"}, "defect_in_r²SCAN": {"supercell_vectors_Å": [[9.193, 0.0, -2.953], [0.0, 4.596, -8.859], [4.596, 9.193, 0.0]], "the_16_nearest_atoms_from_the_guest_by_charge_Å": {"+1": [["O", -0.9, 0.89, 1.49], ["O", -0.91, 0.89, -1.5], ["O", 0.91, -0.92, 1.49], ["O", 0.91, -0.92, -1.49], ["O", 1.41, 1.39, 0.0], ["O", -1.4, -1.42, 0.0], ["Ti", 0.01, -0.02, -3.01], ["Ti", 0.02, -0.02, 3.02], ["O", -1.39, 3.18, 0.0], ["O", -3.2, 1.38, 0.0], ["O", 1.4, -3.2, 0.0], ["O", 3.21, -1.41, 0.0], ["O", 1.41, 1.38, -2.95], ["O", 1.4, 1.38, 2.95], ["O", -1.39, -1.41, -2.95], ["O", -1.4, -1.41, 2.95]], "0": [["O", -0.93, 0.93, -1.4], ["O", 0.94, -0.94, -1.4], ["O", 1.41, 1.4, 0.05], ["O", -1.41, -1.41, 0.05], ["O", -0.9, 0.9, 1.55], ["O", 0.91, -0.91, 1.55], ["Ti", 0.01, -0.01, -2.96], ["Ti", 0.01, 0.0, 3.04], ["O", -1.4, 3.19, 0.06], ["O", -3.2, 1.4, 0.06], ["O", 1.42, -3.21, 0.06], ["O", 1.41, 1.39, -2.9], ["O", 3.21, -1.41, 0.06], ["O", -1.4, -1.41, -2.9], ["Ti", -2.32, -2.33, -1.44], ["O", -1.41, -1.4, 3.0]]}}}, "notes": {"on all the methods": ["Charges from +1 to −1 were calculated, in a supercell of 78 atoms whose images lie 9.7 Å apart. There, at one mean-value k-point, away from Γ, VASP relaxed 15 defect structures with PBEsol, and then, with r²SCAN, the best at each charge that the defect held. A relaxation stops, often at its first step in the second functional, once it is predicted to gain under 4 meV more in the first or 8 meV in the second (16 after its first step), and that gain is counted. One that runs out of steps may have up to 50 meV left. The size correction (after Kumagai and Oba) uses a static permittivity of over 200. Of the structures in PBEsol, 4 began from random distortions, at a charge of +1. Where PBEsol left other forms near the best there, the lowest few were relaxed in r²SCAN too. That stage found no clearly lower state that is counted.", "Only the nearest neighbours are listed, so longer bonds may be left out.", "Every value leaves out spin–orbit coupling, which in r²SCAN hardly changes the host's gap.", "The host was relaxed with its symmetry kept. On a coarser k-mesh that both codes took, VASP's gap with the supercell's PAW files differs from our DFT code's in HSE06 by −0.077 eV (−2.3%), and in DD-RSH-CAM by −0.083 eV (−2.1%). The conduction-band bottom is set by our DFT code's gap, so depths below it from VASP's cells would change by as much against VASP's own.", "DD-RSH-CAM's share of exact exchange comes from the electronic permittivity in r²SCAN, and wasn't made self-consistent. Fitted to the screening in the random-phase approximation on r²SCAN's bands, its inverse range is 1.44 Å⁻¹.", "The search can still miss a lower structure. In 91 settled defects of a random sample, twelve further random starting structures at each charge that they held lowered the least energy at some Fermi level by over 0.1 eV in 11, in r²SCAN's first supercell. The median of those falls was 0.4 eV (17% of the gap), and the largest 1.9 eV. Counting unstable charges too, 27 of 424 states fell by over 0.1 eV. This record's values include no such further random structures.", "To scale any error here, 0.1 eV is 3% of this crystal's gap in HSE06. The tests and other runs of ours that the methods' notes cite mostly used earlier builds of the programs."], "on r²SCAN": ["Aligned by the mean electrostatic potential, HSE06's valence-band top lies 0.63 eV below r²SCAN's, and its conduction-band bottom 0.56 eV above r²SCAN's, whose gap is 2.19 eV with the supercell's settings. Unless it is said below, a deep level stays put while those edges move, so its depth changes by that edge's shift.", "With r²SCAN, VASP also relaxed the states that are stable or nearly so in a larger supercell, of 192 atoms whose images lie 13.0 Å apart, and corrected them likewise. That changed their energies by +0.03 eV at +1 and −0.03 eV at 0 with the electron trapped. The results include those changes, while the structures and the relaxation that follows a capture are the first cell's. Any other charge takes the change of the nearest one that was repeated without a trapped carrier. Counting from the valence-band top, the first cell alone gave (+1/0) at 3.27 eV.", "At the level (+1/0) the electron is localised on a single Ti (one with 6 O neighbours). Its energy is taken from the orbital that it fills, in the distorted cell with that orbital empty, since r²SCAN would spread it out, and moves with the conduction-band bottom from r²SCAN to HSE06. It isn't known whether the defect can turn negative, since no starting structure put a second electron into the first one's distortion.", "At a charge of +1, it has 6 O at 1.96 to 2.00 Å, where Ti had 6 O at 1.95 to 1.98 Å. At a charge of 0 the defect has the localised electron. 57% of its orbital is on one Ti, with 18% on another Ti nearby. The first Ti's 6 bonds to O, of 1.91 to 1.99 Å, lengthen by between 0.00 and 0.07 Å.", "At a charge of 0 the defect can capture a hole from the valence-band top, which frees 3.21 eV. The atoms then move, by 1.2 amu^½ Å in mass-weighted distance, and give 0.66 eV to phonons, so the emission peaks at 2.55 eV. Of that relaxation, 0.25 eV is the correction for the cell's size, mostly for the ions' polarisation beyond it. The motion and its forces are only those within the cell. By the forces that set off that motion, the phonons' mean energy is 80 meV, and so the Huang–Rhys factor is 8.2. That makes the band 0.54 eV wide at half its height in the cold, and 0.57 eV at 300 K. The two states' parabolas cross 2.5 eV up, which is the classical barrier to capture without light. Any error in HSE06's gap passes into these energies. Stiff modes rule the phonons' mean energy, so the Huang–Rhys factor is a lower bound. This isn't the light of a transition within Nb's own d or f shells, which wasn't calculated. In our tests of an earlier version of this method in GaN, emission peaks were 0.15 to 0.9 eV too low, or 4 to 26% of its gap.", "Where Nb has a partly filled d or f shell, its levels are less sure, since r²SCAN misplaces such a shell. At a charge of −1 the extra electrons spread widely from each of the search's usual starting structures that settled in PBEsol, whose conduction band lies too low. So four distorted starting structures were relaxed again at a k-point where that band lies 0.09 eV higher. None gave a settled structure with those electrons localised in the gap. A DX centre isn't ruled out.", "O₂ is taken as no richer than at 1000 K and 1 bar, and all else is at 0 K. With the Fermi level less than 3.04 eV above the valence-band top its energy is below zero, so it would form until it had pushed the Fermi level back.", "In such a compound of Ti, HSE06's gap may be too wide as well as too narrow, and the levels' depths err with it. The edges' error also passes into the formation energies of charged states, and of those with a shallow or localised carrier.", "The chemical potentials rest on energies at 0 K in r²SCAN, by our DFT code, of the elements, the host and any competing phases, each relaxed within its symmetry and searched for lower magnetic states in small cells. Those phases were picked from lists of known and predicted crystals by earlier calculations and learned potentials' estimates, so one may have been missed. Unmeasured cells that seem to be only the host with a little of the guest weren't counted.", "The formation energy depends only on the difference between the two chemical potentials, and other pairs may give the same.", "The potentials depend on a compound of which our lists have no measured structure. If it isn't really so stable, the defect would usually cost less."], "on HSE06": ["Our DFT code then relaxed the perfect cell and two of the defect's structures in HSE06, on the same lattice. The perfect cell's atoms moved by up to 0.02 Å, which gained 0.06 eV, and the defect's structures were given the same moves beforehand. The valence-band top and the gap of 3.42 eV are HSE06's by our DFT code for the crystal's own cell, whose atoms were relaxed likewise, but on a k-mesh and with its symmetry kept. That widened the gap by 0.04 eV.", "At each structure's end our DFT code searched for a lower electronic state, with the net spin free. The atoms were held in that search, so it can miss a state that is lower only once they have moved. For the states that count it found none more than 0.03 eV lower.", "With r²SCAN, VASP also relaxed the states that are stable or nearly so in a larger supercell, of 192 atoms whose images lie 13.0 Å apart, and corrected them likewise. That changed their energies by +0.03 eV at +1 and −0.03 eV at 0. HSE06 wasn't run in that cell, and its energies at those charges are given the same changes. Any other charge takes the change of the nearest one that was repeated without a trapped carrier. Where its own electron is spread and not trapped, that state takes the change of the one without it.", "As the Fermi level rises through the gap, the defect's charge goes from +1 to 0. (+1/0) lies 3.14 eV above the valence-band top and 0.28 eV below the conduction-band bottom. No negative state was found to be stable in the gap (but no starting structure put a second electron into the first one's distortion).", "Counting from the valence-band top, the study from r²SCAN's energies, in HSE06's gap of 3.38 eV on r²SCAN's structure, has (+1/0) at 3.21 eV. That study's energy at a charge of 0 isn't plain r²SCAN's, whose self-interaction tends to spread a carrier. The trapped electron's energy is taken from its orbital, as calculated in the same structure without that carrier.", "At a charge of +1, it has 6 O at 1.95 to 2.00 Å, where Ti had 6 O at 1.94 to 1.99 Å. At a charge of 0, with one unpaired electron and 73% of the atoms' spin on one Ti, it has 6 O at 1.91 to 2.02 Å, where Ti had 6 O at 1.94 to 1.99 Å.", "The defect's own relaxation in HSE06 gained 0.01 eV at +1 and 0.06 eV at 0.", "At a charge of 0 the defect can capture a hole from the valence-band top, which frees 3.14 eV. The atoms then move, by 1.3 amu^½ Å in mass-weighted distance, and give 1.01 eV to phonons, so the emission peaks at 2.13 eV. Of that relaxation, 0.28 eV is the correction for the cell's size, mostly for the ions' polarisation beyond it. The motion and its forces are only those within the cell. By the forces that set off that motion, the phonons' mean energy is 80 meV, and so the Huang–Rhys factor is 13. That makes the band 0.67 eV wide at half its height in the cold, and 0.70 eV at 300 K. The two states' parabolas cross 1.1 eV up, which is the classical barrier to capture without light. Any error in HSE06's gap passes into these energies. Stiff modes rule the phonons' mean energy, so the Huang–Rhys factor is a lower bound. This isn't the light of a transition within Nb's own d or f shells, which wasn't calculated. This hybrid's light, as it's calculated here, wasn't checked against measurement.", "Where Nb has a partly filled d or f shell, its levels are less sure, since its starting structures and spins come from semilocal functionals, and a hybrid too can misplace such a shell. At a charge of −1 the extra electrons spread widely from each of the search's usual starting structures that settled in PBEsol, whose conduction band lies too low. So four distorted starting structures were relaxed again at a k-point where that band lies 0.09 eV higher. None gave a settled structure with those electrons localised in the gap. A DX centre isn't ruled out.", "In such a compound of Ti, HSE06's gap may be too wide as well as too narrow, and the levels' depths err with it."], "on DD-RSH-CAM": ["Our DFT code then relaxed the perfect cell and two of the defect's structures in DD-RSH-CAM, on the same lattice. The perfect cell's atoms moved by up to 0.02 Å, which gained 0.12 eV, and the defect's structures were given the same moves beforehand. The valence-band top and the gap of 4.12 eV are DD-RSH-CAM's by our DFT code for the crystal's own cell, whose atoms were relaxed likewise, but on a k-mesh and with its symmetry kept. That widened the gap by 0.07 eV. DD-RSH-CAM's share of exact exchange falls from 100% at short range to 14% at long range, which is the inverse of the crystal's electronic permittivity, and is half way between at 0.3 Å. Where a band edge is made of d levels whose shell isn't full, DD-RSH-CAM's gap can be far too wide: by 1 to 3 eV in the monoxides from MnO to NiO (Liu et al., 2020, J. Phys.: Condens. Matter 32, 015502). In our tests it is 0.7 eV too wide in TiO₂, whose shell is empty, and in LiCoO₂, whose cobalt has no moment, it is 6.5 eV where HSE06 gives 4.2.", "At each structure's end our DFT code searched for a lower electronic state, with the net spin free. The atoms were held in that search, so it can miss a state that is lower only once they have moved. For the states that count it found none more than 0.03 eV lower.", "With r²SCAN, VASP also relaxed the states that are stable or nearly so in a larger supercell, of 192 atoms whose images lie 13.0 Å apart, and corrected them likewise. That changed their energies by +0.03 eV at +1 and −0.03 eV at 0. DD-RSH-CAM wasn't run in that cell, and its energies at those charges are given the same changes. Any other charge takes the change of the nearest one that was repeated without a trapped carrier. Where its own electron is spread and not trapped, that state takes the change of the one without it.", "No negative state was found to be stable in the gap (but no starting structure put a second electron into the first one's distortion).", "Counting from the valence-band top, the study from r²SCAN's energies, in HSE06's gap of 3.4 eV, has (+1/0) at 3.21 eV. That puts (+1/0) 0.17 eV below HSE06's conduction-band bottom. That study's energy at a charge of 0 isn't plain r²SCAN's, whose self-interaction tends to spread a carrier. The trapped electron's energy is taken from its orbital, as calculated in the same structure without that carrier.", "At a charge of +1, it has 6 O at 1.95 to 2.00 Å, where Ti had 6 O at 1.94 to 2.00 Å. At a charge of 0, with one unpaired electron and 79% of the atoms' spin on one Ti, it has 6 O at 1.90 to 2.01 Å, where Ti had 6 O at 1.94 to 2.00 Å.", "The defect's own relaxation in DD-RSH-CAM gained 0.01 eV at +1 and 0.12 eV at 0.", "Of that relaxation, 0.28 eV is the correction for the cell's size, mostly for the ions' polarisation beyond it. The motion and its forces are only those within the cell. By the forces that set off that motion, the phonons' mean energy is 81 meV, and so the Huang–Rhys factor is 13. That makes the band 0.68 eV wide at half its height in the cold, and 0.71 eV at 300 K. The two states' parabolas cross 1.3 eV up, which is the classical barrier to capture without light. Any error in DD-RSH-CAM's gap passes into these energies. Stiff modes rule the phonons' mean energy, so the Huang–Rhys factor is a lower bound. This isn't the light of a transition within Nb's own d or f shells, which wasn't calculated. This hybrid's light, as it's calculated here, wasn't checked against measurement.", "Where Nb has a partly filled d or f shell, its levels are less sure, since its starting structures and spins come from semilocal functionals, and a hybrid too can misplace such a shell. At a charge of −1 the extra electrons spread widely from each of the search's usual starting structures that settled in PBEsol, whose conduction band lies too low. So four distorted starting structures were relaxed again at a k-point where that band lies 0.09 eV higher. None gave a settled structure with those electrons localised in the gap. A DX centre isn't ruled out."]}, "run_times": ["HSE06 single point, with a search for lower states, in our DFT code (78 atoms): 280 s on 8 vCPUs (AMD EPYC).", "HSE06 relaxation, with a search for lower states, in our DFT code (78 atoms): 139 s on 8 vCPUs (AMD EPYC).", "HSE06 band edges of the host in our DFT code (6 atoms): 11 s on 16 vCPUs (AMD EPYC).", "HSE06 relaxation of the host's own cell in our DFT code (6 atoms): 34 s on 8 vCPUs (Intel Xeon).", "HSE06 band edges of the host in our DFT code (6 atoms): 11 s on 8 vCPUs (AMD EPYC).", "HSE06 relaxation, with a search for lower states, in our DFT code (78 atoms): 18 s on one H100.", "HSE06 relaxation, with a search for lower states, in our DFT code (78 atoms): 30 s on one H200.", "DD-RSH-CAM single point, with a search for lower states, in our DFT code (78 atoms): 417 s on 8 vCPUs (AMD EPYC).", "DD-RSH-CAM relaxation, with a search for lower states, in our DFT code (78 atoms): 310 s on 8 vCPUs (AMD EPYC).", "DD-RSH-CAM band edges of the host in our DFT code (6 atoms): 13 s on 16 vCPUs (AMD EPYC).", "DD-RSH-CAM relaxation of the host's own cell in our DFT code (6 atoms): 21 s on 8 vCPUs (AMD EPYC).", "DD-RSH-CAM band edges of the host in our DFT code (6 atoms): 43 s on 8 vCPUs (Intel Xeon).", "DD-RSH-CAM relaxation, with a search for lower states, in our DFT code, 2 runs (78 atoms): 27 to 70 s each on one H200.", "HSE06 single point, with a search for lower states, in our DFT code (78 atoms): 12 s on one H200.", "DD-RSH-CAM single point, with a search for lower states, in our DFT code (78 atoms): 11 s on one H200.", "HSE06 single point of a reference in our DFT code, 2 runs (1 to 2 atoms): 20 to 37 s each on 8 vCPUs (AMD EPYC).", "r²SCAN single point, with a search for lower states, in our DFT code, 3 runs (78 atoms): 34 to 48 s each on 8 vCPUs (AMD EPYC).", "r²SCAN single point of a reference in our DFT code, 2 runs (1 to 2 atoms): 5 to 6 s each on 8 vCPUs (AMD EPYC)."]}